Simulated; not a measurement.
{"formula": "CrFe2Ni", "space_group": "I4/mmm", "property": "magnetocrystalline anisotropy and orbital moments", "method": {"name": "r²SCAN with spin–orbit coupling, in the projected form, by second variation, summed by tetrahedra", "program": "dft", "known_error": "On 20 ferromagnetic metals in our tests, given their measured structures and orders, it had the measured easy direction for 16 and the anisotropy constant within a factor of two for 10, but another order can reverse its sign. r²SCAN has no unique form for spins that can tilt. On 60 random magnets with small cells, in the DFT code but with smearing, older PAW data and coarser k-meshes, the spin–orbit part in its multicollinear form, which we trust less, differed from the projected form's by a median of 21%, and had the other sign for 6. In the projected form, second variation came within 10% of self-consistent runs for 56 of the 58 of those that had both."}, "notes": ["In the calculated order, spins are parallel out to 2.52 Å, and opposed in all of the Cr–Fe pairs at 2.57 Å and in none of the Cr–Cr pairs at 3.57 Å. The real crystal's pattern can be another.", "The anisotropy field is 2K/M, the magnetic hardness is √(K/μ₀M²), and the bound on the energy product is for a coercivity as large as that field.", "The anisotropy is for 0 K, and includes the dipolar energy. We haven't tested the orbital moments against measurements.", "The remaining notes are on the crystal's structure and ground state.", "r²SCAN puts the magnetic metals Cr, Fe and Co too low in energy beside many of their compounds, so one that has been made can seem unstable, most of all where that element is among its competing phases.", "r²SCAN can give a metal moments that are too large, or that the real one lacks, and can choose the wrong order."], "values": {"anisotropy_constant_MJ_per_m3": 0.66, "anisotropy_energy_meV_per_magnetic_atom": 0.065, "easy_axis": "c", "direction_is_clear_of_the_k_point_error": true, "anisotropy_field_T": 2.6, "magnetic_hardness_parameter": 1.44, "bound_on_the_energy_product_kJ_per_m3": 79, "spin_magnetisation_T": 0.63, "orbital_moments_μB": {"spins along c": {"Cr": -0.001, "Fe": 0.052, "Ni": 0.023}, "spins along a": {"Cr": -0.01, "Fe": 0.048, "Ni": 0.029}}}, "structure": {"cell": {"a": 3.565, "c": 7.388}, "sites": [["Cr", "2a", 0, 0, 0], ["Fe", "4d", 0, 0.5, 0.25], ["Ni", "2b", 0, 0, 0.5]], "relaxed_in": "r²SCAN", "starting_structure": "a calculated one from the Alexandria database"}, "ground_state": {"method": "r²SCAN", "program": "dft", "energy_above_hull_meV_per_atom": 90, "magnetic_order": "ferrimagnetic"}, "notes_on_the_results": {"notes": ["Spin–orbit coupling is added to the collinear state by second variation. In r²SCAN the spin moments within atomic spheres are Cr −2.80, Fe 2.74, Ni 0.35 μB. The magnetic atoms are taken to be those of Cr and Fe.", "The easy axis is c. Spins at right angles to it, along a, cost 0.065 meV per magnetic atom more, so K = 0.66 MJ/m³, to within about 0.02 from the k-points and how they are summed.", "In meV per magnetic atom, the energy along a less that along c is made of +0.142 from spin–orbit coupling in second variation with smearing, +0.003 from removing the smearing and −0.081 from the dipolar fields between the atoms (without a sample's shape). Half the change in each element's spin–orbit energy is Cr −0.013, Fe +0.161, Ni −0.009. That splits what two elements cause together equally between them, and would add up to the first part if second order were exact.", "Orbital moments are means over a site's atoms, projected on orthogonalised (Löwdin) atomic orbitals, in second variation, and positive where parallel to the atom's spin.", "The dipolar part is summed over the spin density of the run without spin–orbit coupling. It leaves out each atom's field on itself, taking an atom to be all the points that lie nearest to it. With touching spheres as the atoms, it would be −0.080 meV per magnetic atom, in place of −0.081.", "In its projected form, r²SCAN sees the spin density only along the direction that is being tested, so a tilt of the spins away from that direction has no exchange field.", "The finest k-mesh has 6,912 points. The directions' energies are summed on it by tetrahedra, which have no smearing but converge more slowly with the k-mesh. The density, the spin and orbital moments and the elements' shares have a Gaussian smearing of 0.1 eV. The PAW data and the cutoff, of 561 eV, are the defaults of the DFT code."]}, "run_times": {"this_property": ["r²SCAN single point (4 atoms, 864 k-points, spin-polarised): 7 s on 4 vCPUs (Intel Xeon).", "NumPy and SciPy, dipolar sum over the spin density: 1 s on 4 vCPUs (Intel Xeon).", "r²SCAN single point with force-theorem magnetic anisotropy, continued from the converged state (4 atoms, 864 k-points, 6,912-point k-mesh for the non-self-consistent bands, spin-polarised): 53 s on 4 vCPUs (Intel Xeon).", "Together these used 4.1 vCPU-minutes."]}}